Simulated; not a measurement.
{"formula": "Na2MgRhO4", "space_group": "P2/m", "property": "optical response and colour of a metal", "method": {"name": "r²SCAN", "program": "dft", "known_error": "In our tests on 21 metals, its reflectance near 633 nm missed the measured one by 4 percentage points in the median, but by 19 to 28 in copper, TiN and AuAl₂, and in an earlier test by 38 in VN."}, "notes": ["The spectrum is that of independent particles, without local fields or spin–orbit coupling. The free electrons' damping isn't calculated, but taken as 0.1 eV. The transitions between bands are smeared by 0.1 eV, and their lifetimes, which would smooth peaks and dips, are left out.", "A reflectance is a flat surface's at normal incidence, and the colour is that of its mirror reflection in daylight. They and ε are means over polarisations. The film is free-standing and has that mean ε, and the sunlight is AM1.5G. The sphere is far smaller than the wavelength, and a value for a range is a mean over photon energy. The dip is the lowest clear local minimum from 390 to 750 nm, and its place is only rough.", "These are the figures of the magnetic order that is given, and can change much with that order. The plasma energy and colour can be far off if the moments are false.", "The lowest plasmon is taken as the first energy at which ε₁ rises through zero with an ε₂ under 2, or under 5 if that zero is sharp. The strongest peak of energy loss can lie far higher.", "The remaining notes are on the crystal's structure and ground state.", "Without a U, r²SCAN can turn an insulating oxide or halide with moments into a metal.", "r²SCAN can give a metal moments that are too large, or that the real one lacks, and can choose the wrong order."], "caution": "The crystal's structure or ground state is in some doubt; see the notes after the results.", "values": {"unscreened_plasma_energy_of_free_electrons_eV": 1.0, "least_unscreened_plasma_energy_over_polarisations_eV": 0.4, "polarisation_of_plasmon_and_onset": "in the direction in which the crystal conducts best", "lowest_plasmon_eV": 0.96, "interband_onset_eV": null, "width_of_clear_window_above_plasmon_eV": 0.36, "reflectance_percent": {"450 nm": 15, "550 nm": 13, "633 nm": 15, "650 nm": 15}, "permittivity_at_633_nm": {"ε1": 4.3, "ε2": 2.0}, "dip_in_reflectance": {"wavelength_nm": 560, "reflectance_percent": 13}, "interband_ε2": {"0.5 eV": 4.9, "0.75 eV": 0.97, "1 eV": 0.29, "1.25 eV": 0.27, "1.5 eV": 1.8, "2 eV": 2.0, "3 eV": 1.5, "5 eV": 6.9}, "colour_CIELAB": {"L*": 44, "a*": 1, "b*": -3, "C*": 3}, "sunlight_absorbed_by_an_opaque_piece_percent": 82, "daylight_through_a_10_nm_film_percent": 82, "width_of_hyperbolic_range_eV": 0.4, "absorption_of_a_small_sphere_in_water_um2_per_um3": {"400 to 700 nm": 6.7, "700 to 1350 nm": 2.8}, "mean_interband_ε2_from_800_to_2500_nm": 1.0}, "structure": {"cell": {"a": 5.222, "b": 3.082, "c": 5.554, "beta": 108.68}, "sites": [["Na", "1a", 0, 0, 0], ["Na", "1e", 0.5, 0.5, 0], ["Mg", "1f", 0, 0.5, 0.5], ["Rh", "1g", 0.5, 0, 0.5], ["O", "2m", 0.2439, 0, 0.7023], ["O", "2n", 0.2761, 0.5, 0.2973]], "relaxed_in": "r²SCAN", "starting_structure": "a calculated one from the Alexandria database"}, "ground_state": {"method": "r²SCAN", "program": "dft", "energy_above_hull_meV_per_atom": 4, "magnetic_order": "ferromagnetic", "kind_of_order_is_decided_in_this_method": false}, "notes_on_the_results": {"notes": ["The free electrons' plasma energy is 1.00 eV (1.3 at 8° from a, 1.1 along b and 0.4 nearly perpendicular to the ab plane). The plasmon is given for light polarised in the direction in which the crystal conducts best. With the transitions between bands, the lowest plasmon lies at 0.96 eV, where that polarisation's ε₁ rises through zero and ε₂, with the free electrons' part, is 0.58.", "Up to 8 eV, the mean ε₂ of the transitions between bands has local peaks of 2.6 at 1.6 eV and 7.6 at 5.8 eV. For light polarised in the direction in which the crystal conducts best, the ε₂ of the transitions between bands is already over 1 at 0.3 eV, the lowest energy that is looked at, so no onset is given. But it falls under 1 higher up. Counting only energies below 5 eV, it stays there longest from 0.82 eV, and that stretch ends at 1.32 eV. It stays under 1 from the plasmon up to 1.32 eV, which is a clear window of 0.36 eV.", "At 633 nm, depending on the polarisation, the reflectance runs from 10 to 18%, a contrast of 8 points.", "Between 0.5 and 5 eV, a small sphere of it in water absorbs with its most prominent peak at 0.82 eV, where its cross-section for each volume is 23 μm² per μm³ and ε is −3.4 + 1.3i for the polarisation that absorbs most. By 5 eV that cross-section has risen further, to 29. The sphere's plasmon needs ε₁ near −3.5 and a small ε₂.", "From 0.53 eV to 0.93 eV the crystal is hyperbolic: ε₁ is negative for one polarisation and positive for another, and in both larger in size than ε₂. The loss matters least at 0.80 eV, where ε is −3.9 + 1.5i along a and 3.6 + 0.48i perpendicular to the ab plane. Its lower end is set by the positive ε₁, and just beyond it ε is 2.0 + 2.0i nearly perpendicular to the ab plane. Its upper end is set by the negative ε₁, and just beyond it ε is −0.56 + 0.64i at 3° from a.", "The remaining notes are on the crystal's structure and ground state.", "The magnetic order is undecided, since the lowest states are too close to rank with confidence.", "The ground state leaves out spin–orbit coupling, which is strong on Rh, and can change or remove the moments, and with them the order and any gap."]}, "run_times": {"this_property": ["r²SCAN single point with independent-particle optics (8 atoms, 1,024 k-points, 69 bands, k·p interpolation between the k-points, spin-polarised): 58 s on 16 vCPUs (Intel Xeon)."]}}